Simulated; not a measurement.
{"molecule": "Mo(CO)2(PH3)", "what": "The cross section and rate for the ionisation of dicarbonyl(phosphine)molybdenum by electrons, with its polarisability, in the gas", "formula": "C2H3MoO2P", "ligands": {"CO": "carbonyl", "PH3": "phosphine"}, "about": "Each species is calculated as one molecule in vacuum, in its lowest form found. Molecules are chosen to fill series, and some have never been made.", "series": ["The ions of M(CO)2(PH3), in the gas", "The ions of Mo(CO)2L (L neutral), in the gas", "The ions of Mo(CO)ₙ(PH3), in the gas"], "method": {"structure": "The lowest form found of the neutral, a singlet, from starts that the learned potential OrbMol-v2 proposed. It was relaxed in ωB97X-D3(BJ), in PySCF.", "cross_section": "The binary-encounter-Bethe (BEB) model of Kim and Rudd (Phys. Rev. A 50, 3954), a formula with no fitted constant, on the binding and kinetic energies of Hartree–Fock orbitals from PySCF 2.15.1. Those are in def2-TZVP. The level with the largest share (100%) of the orbital that ωB97X-D3(BJ)'s ion lacks is moved to ωB97M-V's vertical ionisation energy, as is any that lies above that, and the others keep Hartree–Fock's energies, which are often too deep. The rates depend strongly on those levels, so they're rougher than the peak. It's the total over all the ions that a collision gives, but leaves out excitation followed by autoionisation. Orbitals of like energies are listed together. Atoms beyond Ne have that basis uncontracted, and SBKJC core potentials, after Huo and Kim (Chem. Phys. Lett. 319, 576). Ionisation from those cores is left out.", "on_G₀W₀'s_levels": "The same sum, on ωB97X-D3(BJ)'s orbitals in that basis, with their binding energies from PySCF's G₀W₀ (density-fitted, by analytic continuation), and with no level moved. Each estimates a band of the photoelectron spectrum, without spin–orbit coupling, though beyond about 20 eV a real band often breaks up into satellites. Levels that DFT puts deeper than 40 eV only keep DFT's energies, and are marked so. A level's make-up is Löwdin's, in the free atoms' orbitals.", "dipole_and_polarisability": "ωB97M-V without its VV10 term, in PySCF, with all electrons in x2c-TZVPPall and diffuse functions. The polarisability is the electronic part alone, from the dipole in small static fields."}, "checks_against_measurements": ["On 1 measured peak cross section of a transition metal's compound, BEB on Hartree–Fock's levels is off by 0.30 Å² (2.0%), but that is too few to judge. BEB on G₀W₀'s levels is off by 9.7%.", "The rates, and the cross sections away from the peak, aren't checked.", "On 23 measured first photoelectron bands of transition metals' compounds (mostly closed shells), G₀W₀ is off by a mean of 0.25 eV (2.6%) and at most 0.7 eV, which passes the limit of 5% that was set beforehand. Their deeper levels aren't checked.", "On 16 measured polarisabilities (of hydrides, halides, three metallocenes and OsO4), ωB97M-V is off by a mean of 0.31 Å³ (3.6%), which passes the limit of 6% that was set beforehand, as do its trends. It had no case like this one, so this counts as unchecked."], "vertical_ionisation_energy_eV": {"ωB97M-V": 7.21, "PBE0-D3(BJ)": 7.36, "r²SCAN-D4": 7.38, "B2GP-PLYP-D3(BJ)": 7.56, "CCSD(T)": 7.47}, "Hartree–Fock_orbitals_[binding_eV,kinetic_eV,electrons]": [[7.9, 44.3, 4, "moved to the ionisation energy"], [8.1, 45.4, 2], [12.3, 23.4, 2], [14.7, 22.2, 4], [15.2, 53.9, 2], [15.9, 48.8, 8], [16.5, 46.6, 2], [20.3, 66.4, 4], [23.8, 10.8, 2], [38.9, 76.3, 4], [49.1, 48.9, 6], [80.1, 32.4, 2], [308.1, 436.2, 4], [560.0, 794.4, 4]], "BEB_cross_section_Å²": {"8 eV": 0.358, "10 eV": 1.62, "12 eV": 2.77, "15 eV": 4.43, "20 eV": 7.82, "30 eV": 12.6, "50 eV": 16.3, "70 eV": 17.0, "100 eV": 16.5, "200 eV": 13.2, "500 eV": 7.8, "1000 eV": 4.74}, "its_peak": {"eV": 72, "Å²": 17.1}, "BEB_rate_coefficient_for_Maxwellian_electrons_m³_per_s": {"kT = 2 eV": {"value": 1.6e-15, "with_the_methods'_highest_and_lowest_ionisation_energies": [1.4e-15, 1.6e-15]}, "kT = 3 eV": {"value": 8e-15, "with_the_methods'_highest_and_lowest_ionisation_energies": [7e-15, 8e-15]}, "kT = 5 eV": {"value": 3.5e-14, "with_the_methods'_highest_and_lowest_ionisation_energies": [3.2e-14, 3.5e-14]}, "kT = 10 eV": {"value": 1.4e-13, "with_the_methods'_highest_and_lowest_ionisation_energies": [1.3e-13, 1.4e-13]}}, "on_G₀W₀'s_levels": {"G₀W₀_levels_[binding_eV,kinetic_eV,electrons,make-up]": [[7.2, 45.4, 2, "73% Mo 4d"], [7.3, 46.3, 2, "70% Mo 4d"], [7.6, 48.1, 2, "66% Mo 4d, 21% O 2p"], [11.5, 25.3, 2, "55% P 3p, 20% Mo 4d"], [13.5, 42.5, 4, "36% O 2p"], [13.7, 27.2, 2, "37% H 1s, 33% P 3p"], [13.9, 52.2, 4, "46% O 2p, 26% C 2p"], [14.2, 40.2, 2, "38% O 2p, 22% C 2p"], [14.2, 45.3, 2, "52% O 2p, 32% C 2p"], [14.6, 42.8, 2, "42% O 2p, 28% C 2p"], [17.3, 65.7, 4, "44% O 2p, 24% C 2s"], [21.2, 10.7, 2, "56% P 3s, 35% H 1s"], [32.6, 77.4, 4, "58% O 2s"], [43.8, 49.2, 6, "97% Mo 4p", "DFT's"], [70.7, 32.8, 2, "95% Mo 4s", "DFT's"], [281.5, 435.4, 4, "99% C 1s", "DFT's"], [523.4, 793.7, 4, "100% O 1s", "DFT's"]], "BEB_cross_section_Å²": {"8 eV": 0.405, "10 eV": 1.7, "12 eV": 2.9, "15 eV": 5.03, "20 eV": 9.11, "30 eV": 14.4, "50 eV": 18.4, "70 eV": 19.1, "100 eV": 18.5, "200 eV": 14.7, "500 eV": 8.63, "1000 eV": 5.24}, "its_peak": {"eV": 70, "Å²": 19.1}, "BEB_rate_coefficient_for_Maxwellian_electrons_m³_per_s": {"kT = 2 eV": 1.8e-15, "kT = 3 eV": 8.8e-15, "kT = 5 eV": 3.9e-14, "kT = 10 eV": 1.6e-13}, "agreement": "Its first level, at 7.17 eV, is 1% below ωB97M-V's vertical ionisation energy. Its peak is 12% above that on Hartree–Fock's levels, and its rate at kT = 3 eV is 10% above theirs."}, "in_ωB97M-V": {"dipole_moment_D": 5.85, "mean_polarisability_Å³": 15.0}, "atoms_in_ωB97X-D3(BJ)_Å": "Mo 0.000 0.000 0.000; C 0.718 -1.746 0.009; O 1.104 -2.841 0.035; C -1.473 -0.766 -0.899; O -2.379 -1.282 -1.410; P -1.076 -0.625 1.928; H -1.668 -1.905 1.961; H -0.398 -0.721 3.170; H -2.192 0.090 2.431", "run_times": ["ωB97X-D3(BJ) relaxations of a neutral species, with its vibrations, and its single points in four functionals and with spin–orbit coupling, and its ions at that structure, its Hartree–Fock orbitals and its dipole in small fields, in PySCF (9 atoms): 1,255 s on 8 vCPUs (AMD EPYC).", "ωB97X-D3(BJ) single points of a neutral and its cation, with the neutral's Hartree–Fock orbitals and G0W0 levels, in PySCF (9 atoms): 94 s on 4 vCPUs (AMD EPYC)."]}